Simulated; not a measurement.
{"formula": "Rb2SrMnI6", "space_group": "R-3", "property": "orbital make-up of the electronic states", "method": {"name": "r²SCAN+U+rVV10 (U = 1.7 eV on Mn), with Löwdin's projections of the states", "program": "our DFT code", "known_error": "In our tests on eleven compounds of Cr to Ni, VASP's U, which acts on other orbitals than our DFT code's, gave the d states 1 to 9 points more of the valence edge, in one made the lowest empty state another band's, and moved the d states' centre up by up to 0.4 eV and the anion's p down by up to 0.6 in the five where those were compared, while another choice of orbitals often changes a share by 10 to 60% of itself."}, "notes": ["Our DFT code projects the states on free atoms' orbitals, made orthogonal by Löwdin's method, and our own script averages over energy, so counts and shares are approximate.", "A shell's centre is the mean energy of the middle 80% of its filled states, over all its element's atoms, and its marks are the means around their 10% and 90% points. Its count includes its share of the bonds, so a formally empty shell has one too.", "Energies are from the valence-band top, and states are counted down to −12 eV, or −17 for Rb 4p and I 5p. A shell may have gaps between its marks, so its centre is a mean and needn't be a level. Weight in a distant band can pull a mark far out, and the centre too.", "The U lowers the filled states of the shell that it acts on and raises the empty ones, so these figures depend on its size.", "The shares of the highest filled and the lowest empty state are means over any states that are degenerate with them. Those within 0.3 eV can differ, since a flatter band nearby can outweigh that state.", "The rest of the states lies in shells that aren't named, such as most elements' outer s, or in no orbital, as between the atoms. Most metals' empty p shells aren't projected on, so their neighbours' counts and shares take in part of that weight.", "The empty d shell of Sr is projected on for the shares, and not for the counts.", "The d shell of Sr is wide enough to take in part of the neighbours' states, so its weight in the filled states can be too high.", "These states are calculated without spin–orbit coupling, which would split I 5p and Rb 4p.", "The remaining notes are on the crystal's structure and ground state.", "In our tests on five chlorides and bromides, the gap in r²SCAN with a U was up to 1.5 eV too narrow.", "With spin–orbit coupling a gap in r²SCAN+U+rVV10 is usually too narrow, so it needn't be nearer the real one than the gap without.", "r²SCAN+U+rVV10 can choose the wrong magnetic order, or give one to a crystal that really has none."], "caution": "The crystal's structure or ground state is in some doubt; see the notes after the results.", "structure": {"cell": {"a": 8.592, "c": 20.07}, "sites": [["Rb", "6c", 0, 0, 0.2634], ["Sr", "3a", 0, 0, 0], ["Mn", "3b", 0, 0, 0.5], ["I", "18f", 0.0232, 0.4316, 0.2483]], "relaxed_in": "r²SCAN+U+rVV10 (U = 1.7 eV on Mn)", "starting_structure": "a calculated one from the Alexandria database"}, "values": {"filled_shells": {"Rb 4p": {"electrons_per_atom": 6.0, "centre_eV": -9.92, "lower_mark_eV": -10.0, "upper_mark_eV": -9.9}, "Mn 3d": {"electrons_per_atom": 5.3, "centre_eV": -3.58, "lower_mark_eV": -3.9, "upper_mark_eV": -1.7}, "I 5p": {"electrons_per_atom": 5.7, "centre_eV": -1.14, "lower_mark_eV": -2.5, "upper_mark_eV": -0.3}}, "shares_within_0.3_eV_of_the_valence_band_top_percent": {"I 5p": 94, "Mn 3d": 3, "Sr 4d": 1, "the rest": 2}, "shares_within_0.3_eV_of_the_conduction_band_bottom_percent": {"Mn 3d": 70, "Sr 4d": 6, "I 5p": 4, "the rest": 20}, "shares_of_the_highest_filled_state_percent": {"I 5p": 92, "Mn 3d": 6, "the rest": 2}, "shares_of_the_lowest_empty_state_percent": {"Mn 3d": 71, "Sr 4d": 7, "I 5p": 2, "the rest": 19}}, "ground_state": {"method": "r²SCAN+U+rVV10", "program": "our DFT code", "energy_above_hull_meV_per_atom": 43, "magnetic_order": "antiferromagnetic"}, "notes_on_the_results": {"notes": ["The highest energy at which Rb 4p holds most of the states is −9.85 eV, and the next band begins 5.90 eV above that.", "The remaining notes are on the crystal's structure and ground state.", "The spins lie 8.3 Å or more apart and hardly couple, so they would be paramagnetic at all but the lowest temperatures.", "The ground state's band edges weren't searched for again with spin–orbit coupling, so its gap with that may be too wide."]}, "run_times": {"this_property": ["Our DFT code, r²SCAN+U+rVV10 single point with density of states, 2 runs (20 atoms, 4×4×4 k-mesh, 8×8×8 k-mesh for the density of states, spin-polarised): 97 s to 1.7 min each on 16 vCPUs (AMD EPYC).", "Of these, the runs added for the analysis of the shells (methods run: r²SCAN+U+rVV10) used 27 vCPU-minutes.", "Of these, the runs added for the analysis of the band edges (methods run: r²SCAN+U+rVV10) used 26 vCPU-minutes.", "A calculation may also rest on runs that weren't added for it."]}}